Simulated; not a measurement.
{"series": "Guests making the same hops into vacancies of amorphous W₃₉Si₂₃N₃₈, in which only the guest changes", "guest": "Ir", "host": "amorphous W₃₉Si₂₃N₃₈", "what": "One Ir atom on a site of W, hopping into a vacancy of that site's element beside it. A real glass needn't diffuse by vacancies, which can close up, above all when it's warm.", "method": "Plane-wave PAW DFT in our DFT code, in neutral cells at the host's own lattice, with a Gaussian smearing of 0.1 eV and no vibrational terms. r²SCAN relaxed the atoms to about 0.025 eV/Å, and ran climbing-image elastic bands to 0.06, at the one k-point (¼, ¼, ¼) and without the program's default test that a top has only one unstable direction. Its energies are single points with a search for lower electronic states, on a shifted 2×2×2 mesh, with a smooth cutoff centred on 570 eV, and are extrapolated to no smearing. PBEsol and RPBE have the same structures, scaled to the host's volume in that functional, with no relaxation or search of their own, so a very low barrier can come out negative. They start from r²SCAN's state, or for a foreign guest from V to Ni afresh, with a moment on it.", "search": "The learned potential PET-MAD-S 1.6 tried 24 random vacancies, each with up to three of its nearest like atoms. 21 stayed open at both ends of a hop with a barrier, and each took its easiest such hop. r²SCAN ran 12 of them for the host's own atom, and these are among those that it confirmed. So they aren't a fair sample of all its sites, and probably favour that atom over a guest. A guest starts from that atom's band. The potential also relaxed three bowed paths for it, and r²SCAN ran the lowest that went another way, if that was about as low. Other neighbours' hops, and the vacancy's way back round the guest, weren't tried.", "definitions": "The substitution energy is that of exchanging a host atom for the guest, with both elements as reservoirs. It and the binding count from any lower state to which the host relaxed once its atom was put back (host_settled_by_eV). A vacancy's formation energy is against its own element too. The binding is positive where the guest makes the vacancy cheaper to form. The barrier is the path's top over its start. The activation over the host's own atom is the guest's barrier, less that atom's on the same hop and less the binding. An element's reference is its crystal, relaxed in each functional: face-centred cubic Ir; body-centred cubic W. A rate is (kT/h) exp(−barrier/kT), with that prefactor assumed, for a guest that is already at the start. It ignores the hop back, and so is no rate of diffusion. Neighbours lie within 0.45 Å of the sum of the two covalent radii. Charges and volumes are Bader's, and are null where the program warned of unstable basins at or beside the guest, and for Be, whose charges proved erratic. Moments are Hirshfeld's, and in a host that is otherwise no magnet a small one on the cell alone may be an artefact. atoms_near lists those within 3.6 Å of the guest, by their x, y and z from it in Å. band is at the one k-point, and gives each image's distance of the guest from its start in Å, and its energy in eV. Of the other bands, an unfinished one was usually stopped as too high, so its top is no saddle, and one to no well ends under 0.05 eV below its top. band's_warnings are the program's own codes. estimated_change_at_a_relaxed_volume_eV comes from the pressures and the bulk modulus, and isn't included in any value.", "lab_check": "This sort of host hasn't been checked. In metallic glasses, changes between guests in the main method's mean activation over the host's own atom missed those in measured activation energies of diffusion by 105% of their size.", "known_errors": "Sites differ, and one guest's barriers in one host scatter by a median 60% of their mean. A missed path leaves a barrier too high. Twice as many bowed paths from another seed moved 48 barriers by a mean of 0.000 eV (0.0% of their mean size). Going from the one k-point to the mesh moved 1309 barriers of voids and vacancies by a mean of 0.05 eV (5% of their mean size), and a 3×3×3 mesh then moved 16 voids' barriers by a mean of 0.02 eV (1% of their mean size). VASP's r²SCAN, on the same structures, differed from 23 barriers by a mean of 0.005 eV (0.5% of their mean size). The test of a top's order left 13 voids' barriers unchanged, 12 of them in metallic glasses. Three more, in trial cells of nitrides, gave no comparison, as the repeat found a lower start. No larger cell was tried.", "the_host": {"cells": "3 periodic cells with no surface, chosen from four or five for a low energy and no strong Bragg peak, though so small a cell can be partly ordered or demixed. Learned potentials quenched them from the melt (NEP89, under 1 GPa, at about 7 and 30 K/ps), with springs to keep hot anions from pairing. The learned PET-MAD-S 1.6 annealed each briefly and kept whichever of 330 or more local disturbances, swaps of unlike atoms among them, lowered it, and r²SCAN relaxed it to about zero stress. Such a glass can still settle further, and a deposited film can be more porous, less pure or crystalline.", "atoms_in_a_cell": {"N": 43, "Si": 26, "W": 43}, "in_r²SCAN_without_spin": {"density_g_cm3": 10.99, "one_cell's_rough_bulk_modulus_GPa": 190, "states_at_the_Fermi_level_per_eV_and_atom": 0.27, "mean_Bader_charges_e": {"N": -1.89, "Si": 1.61, "W": 0.91}}}, "over_the_hops": {"on_W_sites": {"substitution_energy_eV": {"count": 4, "mean": {"r²SCAN": -0.2, "PBEsol": -0.04, "RPBE": -0.15}, "r²SCAN's_range": [-0.58, 0.39], "r²SCAN's_standard_error": 0.22, "methods'_agreement_beyond_0.05_eV": {"on_each_member's_sign": {"agree": 3, "disagree": 1}, "on_each_pair's_order": {"agree": 5, "disagree": 0, "too_close_to_tell": 1}}}, "binding_to_the_vacancy_eV": {"count": 2, "mean": {"r²SCAN": -0.16, "PBEsol": -0.13, "RPBE": -0.09}, "r²SCAN's_range": [-0.8, 0.48], "r²SCAN's_standard_error": 0.64, "methods'_agreement_beyond_0.05_eV": {"on_each_member's_sign": {"agree": 2, "disagree": 0}, "on_each_pair's_order": {"agree": 1, "disagree": 0}}}, "barrier_eV": {"count": 4, "mean": {"r²SCAN": 1.47, "PBEsol": 1.36, "RPBE": 1.26}, "r²SCAN's_range": [0.83, 2.61], "r²SCAN's_standard_error": 0.4, "methods'_agreement_beyond_0.05_eV": {"on_each_member's_sign": {"agree": 4, "disagree": 0}, "on_each_pair's_order": {"agree": 6, "disagree": 0}}}, "activation_over_the_host's_own_atom_eV": {"count": 2, "mean": {"r²SCAN": 0.14, "PBEsol": 0.1, "RPBE": 0.03}, "r²SCAN's_range": [0.05, 0.22], "r²SCAN's_standard_error": 0.09, "methods'_agreement_beyond_0.05_eV": {"on_each_member's_sign": {"agree": 1, "disagree": 0, "too_close_to_tell": 1}, "on_each_pair's_order": {"agree": 0, "disagree": 0, "too_close_to_tell": 1}}}}}, "hops": [{"hop": 1, "cell": 1, "between_sites_of": "W", "no_binding": "The guest's places with and without the vacancy are 1.6 Å apart, so the difference between two sites might count as binding.", "barrier_eV": {"r²SCAN": 0.98, "PBEsol": 0.9, "RPBE": 0.83}, "end_over_start_eV": {"r²SCAN": -0.41, "PBEsol": -0.34, "RPBE": -0.37}, "substitution_energy_eV": {"r²SCAN": -0.49, "PBEsol": -0.39, "RPBE": -0.44}, "barrier_of_the_host's_own_atom_eV": {"r²SCAN": 1.34, "PBEsol": 1.42, "RPBE": 1.16}, "vacancy's_formation_energy_with_no_guest_eV": {"PBEsol": 0.91, "RPBE": 0.62}, "barrier_in_VASP_on_the_same_structures_eV": {"r²SCAN": 0.98}, "log10_of_the_hop's_rate_per_s": {"100 °C": {"r²SCAN": -0.3, "PBEsol": 0.8, "RPBE": 1.7, "spread": 2.0}, "400 °C": {"r²SCAN": 5.8, "PBEsol": 6.4, "RPBE": 6.9, "spread": 1.1}}, "host_settled_by_eV": {"r²SCAN": 0.01}, "in_r²SCAN": {"with_no_vacancy": {"distance_from_the_site_Å": 0.9, "neighbours": {"N": {"count": 2, "shortest_Å": 1.99, "mean_Å": 2.27}, "Si": {"count": 2, "shortest_Å": 2.38, "mean_Å": 2.55}, "W": {"count": 6, "shortest_Å": 2.77, "mean_Å": 2.95}}, "charge_e": -0.52, "volume_Å³": 19.2, "moment_μB": 0.0}, "at_the_start": {"neighbours": {"N": {"count": 1, "shortest_Å": 2.03, "mean_Å": 2.03}, "Si": {"count": 2, "shortest_Å": 2.43, "mean_Å": 2.44}, "W": {"count": 7, "shortest_Å": 2.77, "mean_Å": 3.0}}, "charge_e": -0.7, "volume_Å³": 21.1, "moment_μB": 0.0, "atoms_near": "N -1.93 0.59 0.26; Si 2.39 0.45 -0.11; Si -0.51 0.35 -2.36; W 1.93 -1.28 1.52; W -2.36 -1.29 0.73; W 1.16 2.06 -1.69; W -1.81 2.29 -0.55; W -0.51 -1.39 2.62; N 0.98 0.14 2.86; W -0.06 -3.02 0.58; N 0.82 -2.87 -1.26; Si 0.25 3.39 0.16; N -1.94 1.38 -2.44; W -2.46 1.18 2.15; N -0.74 -1.14 -3.23; N -2.91 -1.55 -1.34"}, "at_the_top": {"neighbours": {"N": {"count": 2, "shortest_Å": 2.05, "mean_Å": 2.31}, "Si": {"count": 2, "shortest_Å": 2.36, "mean_Å": 2.61}, "W": {"count": 6, "shortest_Å": 2.8, "mean_Å": 2.96}}, "charge_e": -0.58, "volume_Å³": 21.0, "moment_μB": 0.0, "atoms_near": "N -2.03 0.05 -0.26; Si 2.28 -0.13 -0.62; N 0.74 -0.45 2.42; W 1.82 -1.82 1.10; W 0.97 1.53 -2.17; Si 0.02 2.84 -0.35; W -2.02 1.71 -1.13; W -0.68 -1.93 2.20; W -2.46 -1.81 0.27; W -2.65 0.65 1.61; Si -0.73 0.06 -3.15; N -1.41 1.19 2.98; W 2.06 2.70 1.15"}, "moving_most_across_the_top": "the guest", "at_the_end": {"neighbours": {"N": {"count": 2, "shortest_Å": 2.17, "mean_Å": 2.21}, "Si": {"count": 2, "shortest_Å": 2.39, "mean_Å": 2.43}, "W": {"count": 9, "shortest_Å": 2.79, "mean_Å": 2.99}}, "charge_e": -0.74, "volume_Å³": 18.5, "moment_μB": 0.0}, "jump_Å": 1.66, "neighbours_left_behind": 3, "other_atoms_that_moved_over_1_Å": [], "band": [[0.0, 0.0], [0.2, 0.25], [0.7, 0.92], [1.1, 0.47], [1.4, -0.03], [1.6, -0.35], [1.7, -0.41]], "moved_with_spin": false, "rise_in_the_cell's_pressure_from_start_to_top_GPa": 0.4, "estimated_change_at_a_relaxed_volume_eV": {"barrier": 0.0}}}, {"hop": 2, "cell": 1, "between_sites_of": "W", "barrier_eV": {"r²SCAN": 0.83, "PBEsol": 0.67, "RPBE": 0.67}, "end_over_start_eV": {"r²SCAN": -1.81, "PBEsol": -1.56, "RPBE": -1.79}, "substitution_energy_eV": {"r²SCAN": -0.58, "PBEsol": -0.38, "RPBE": -0.45}, "binding_to_the_vacancy_eV": {"r²SCAN": -0.8, "PBEsol": -0.73, "RPBE": -0.63}, "activation_over_the_host's_own_atom_eV": {"r²SCAN": 0.22, "PBEsol": 0.11, "RPBE": 0.09}, "barrier_of_the_host's_own_atom_eV": {"r²SCAN": 1.41, "PBEsol": 1.29, "RPBE": 1.21}, "log10_of_the_hop's_rate_per_s": {"100 °C": {"r²SCAN": 1.7, "PBEsol": 3.9, "RPBE": 3.9, "spread": 2.2}, "400 °C": {"r²SCAN": 6.9, "PBEsol": 8.1, "RPBE": 8.1, "spread": 1.2}}, "in_r²SCAN": {"with_no_vacancy": {"distance_from_the_site_Å": 0.5, "neighbours": {"N": {"count": 2, "shortest_Å": 2.01, "mean_Å": 2.03}, "Si": {"count": 2, "shortest_Å": 2.37, "mean_Å": 2.66}, "W": {"count": 5, "shortest_Å": 2.67, "mean_Å": 2.98}}, "charge_e": -0.33, "volume_Å³": 20.6, "moment_μB": 0.0}, "at_the_start": {"neighbours": {"N": {"count": 2, "shortest_Å": 1.94, "mean_Å": 2.02}, "Si": {"count": 2, "shortest_Å": 2.39, "mean_Å": 2.66}, "W": {"count": 4, "shortest_Å": 2.62, "mean_Å": 2.97}}, "charge_e": -0.22, "volume_Å³": 20.7, "moment_μB": 0.0}, "at_the_top": {"neighbours": {"N": {"count": 2, "shortest_Å": 1.94, "mean_Å": 2.07}, "Si": {"count": 2, "shortest_Å": 2.37, "mean_Å": 2.62}, "W": {"count": 4, "shortest_Å": 2.77, "mean_Å": 2.94}}, "charge_e": -0.23, "volume_Å³": 20.5, "moment_μB": 0.0}, "moving_most_across_the_top": "the guest", "at_the_end": {"neighbours": {"N": {"count": 1, "shortest_Å": 2.06, "mean_Å": 2.06}, "Si": {"count": 4, "shortest_Å": 2.31, "mean_Å": 2.48}, "W": {"count": 4, "shortest_Å": 2.77, "mean_Å": 2.9}}, "charge_e": -1.07, "volume_Å³": 21.9, "moment_μB": 0.0}, "jump_Å": 3.13, "neighbours_left_behind": 6, "other_atoms_that_moved_over_1_Å": [], "band": [[0.0, 0.0], [0.3, 0.37], [0.9, 0.89], [1.3, 0.66], [1.6, 0.06], [1.8, 0.24], [2.1, 0.41], [2.7, -0.49], [3.0, -1.28], [3.1, -1.61], [3.1, -1.69]], "moved_with_spin": false, "rise_in_the_cell's_pressure_from_start_to_top_GPa": 0.07, "estimated_change_at_a_relaxed_volume_eV": {"barrier": 0.0}}}, {"hop": 3, "cell": 2, "between_sites_of": "W", "barrier_eV": {"r²SCAN": 1.46, "PBEsol": 1.32, "RPBE": 1.02}, "end_over_start_eV": {"r²SCAN": -0.05, "PBEsol": -0.29, "RPBE": -0.22}, "substitution_energy_eV": {"r²SCAN": -0.11, "PBEsol": 0.14, "RPBE": -0.09}, "binding_to_the_vacancy_eV": {"r²SCAN": 0.48, "PBEsol": 0.47, "RPBE": 0.45}, "activation_over_the_host's_own_atom_eV": {"r²SCAN": 0.05, "PBEsol": 0.09, "RPBE": -0.04}, "barrier_of_the_host's_own_atom_eV": {"r²SCAN": 0.93, "PBEsol": 0.76, "RPBE": 0.6}, "vacancy's_formation_energy_with_no_guest_eV": {"r²SCAN": 1.03, "PBEsol": 1.45, "RPBE": 1.05}, "log10_of_the_hop's_rate_per_s": {"100 °C": {"r²SCAN": -6.8, "PBEsol": -5.0, "RPBE": -0.9, "spread": 5.9}, "400 °C": {"r²SCAN": 2.2, "PBEsol": 3.2, "RPBE": 5.5, "spread": 3.3}}, "in_r²SCAN": {"with_no_vacancy": {"distance_from_the_site_Å": 0.5, "neighbours": {"N": {"count": 1, "shortest_Å": 2.24, "mean_Å": 2.24}, "Si": {"count": 3, "shortest_Å": 2.35, "mean_Å": 2.46}, "W": {"count": 9, "shortest_Å": 2.61, "mean_Å": 3.06}}, "charge_e": -1.2, "volume_Å³": 19.4, "moment_μB": 0.0}, "at_the_start": {"neighbours": {"N": {"count": 1, "shortest_Å": 2.2, "mean_Å": 2.2}, "Si": {"count": 3, "shortest_Å": 2.36, "mean_Å": 2.41}, "W": {"count": 9, "shortest_Å": 2.83, "mean_Å": 3.17}}, "charge_e": -1.13, "volume_Å³": 20.9, "moment_μB": 0.0}, "at_the_top": {"neighbours": {"N": {"count": 1, "shortest_Å": 2.36, "mean_Å": 2.36}, "Si": {"count": 1, "shortest_Å": 2.33, "mean_Å": 2.33}, "W": {"count": 7, "shortest_Å": 2.67, "mean_Å": 2.93}}, "charge_e": -0.81, "volume_Å³": 20.3, "moment_μB": 0.0}, "moving_most_across_the_top": "the guest", "at_the_end": {"neighbours": {"N": {"count": 1, "shortest_Å": 2.05, "mean_Å": 2.05}, "Si": {"count": 3, "shortest_Å": 2.38, "mean_Å": 2.52}, "W": {"count": 7, "shortest_Å": 2.78, "mean_Å": 2.93}}, "volume_Å³": 20.2, "moment_μB": 0.0}, "jump_Å": 2.82, "neighbours_left_behind": 8, "other_atoms_that_moved_over_1_Å": [], "band": [[0.0, 0.0], [0.5, 0.0], [0.6, 0.33], [0.7, 0.35], [0.8, 0.54], [1.5, 1.44], [2.2, 0.44], [2.8, 0.01], [2.8, -0.06]], "moved_with_spin": false, "rise_in_the_cell's_pressure_from_start_to_top_GPa": 1.13, "estimated_change_at_a_relaxed_volume_eV": {"barrier": -0.01}}}, {"hop": 4, "cell": 3, "between_sites_of": "W", "no_binding": "Beside the vacancy the guest led to an arrangement that is lower for the host's own atom too, and that gain would count as binding.", "doubts": ["Some of these results are doubtful; see the notes after them."], "barrier_eV": {"r²SCAN": 2.61, "PBEsol": 2.56, "RPBE": 2.51}, "end_over_start_eV": {"r²SCAN": 1.78, "PBEsol": 1.96, "RPBE": 1.82}, "substitution_energy_eV": {"r²SCAN": 0.39, "PBEsol": 0.47, "RPBE": 0.37}, "barrier_of_the_host's_own_atom_eV": {"r²SCAN": 2.19, "PBEsol": 2.25, "RPBE": 2.16}, "log10_of_the_hop's_rate_per_s": {"100 °C": {"r²SCAN": -22.3, "PBEsol": -21.7, "RPBE": -21.1, "spread": 1.2}, "400 °C": {"r²SCAN": -6.4, "PBEsol": -6.0, "RPBE": -5.7, "spread": 0.7}}, "in_r²SCAN": {"with_no_vacancy": {"distance_from_the_site_Å": 0.2, "neighbours": {"N": {"count": 2, "shortest_Å": 2.07, "mean_Å": 2.24}, "Si": {"count": 2, "shortest_Å": 2.46, "mean_Å": 2.54}, "W": {"count": 7, "shortest_Å": 2.71, "mean_Å": 2.9}}, "charge_e": -0.69, "volume_Å³": 18.4, "moment_μB": 0.0}, "at_the_start": {"neighbours": {"N": {"count": 1, "shortest_Å": 2.13, "mean_Å": 2.13}, "Si": {"count": 2, "shortest_Å": 2.35, "mean_Å": 2.39}, "W": {"count": 6, "shortest_Å": 2.63, "mean_Å": 2.86}}, "charge_e": -1.21, "volume_Å³": 20.0, "moment_μB": 0.0}, "at_the_top": {"neighbours": {"N": {"count": 3, "shortest_Å": 1.99, "mean_Å": 2.25}, "Si": {"count": 2, "shortest_Å": 2.28, "mean_Å": 2.33}, "W": {"count": 2, "shortest_Å": 2.51, "mean_Å": 2.6}}, "charge_e": -0.68, "volume_Å³": 20.6, "moment_μB": 0.0}, "moving_most_across_the_top": "the guest", "at_the_end": {"neighbours": {"N": {"count": 2, "shortest_Å": 2.05, "mean_Å": 2.06}, "Si": {"count": 1, "shortest_Å": 2.33, "mean_Å": 2.33}, "W": {"count": 6, "shortest_Å": 2.6, "mean_Å": 2.97}}, "charge_e": -0.25, "volume_Å³": 18.5, "moment_μB": 0.0}, "jump_Å": 2.64, "neighbours_left_behind": 5, "other_atoms_that_moved_over_1_Å": ["N 1.4", "N 1.2"], "band": [[0.0, 0.0], [0.1, 0.42], [0.2, 0.61], [0.3, 0.98], [0.3, 1.48], [0.7, 1.82], [1.4, 2.62], [1.7, 2.59], [2.2, 1.98], [2.4, 1.82], [2.6, 1.77]], "moved_with_spin": false, "rise_in_the_cell's_pressure_from_start_to_top_GPa": 0.81, "estimated_change_at_a_relaxed_volume_eV": {"barrier": 0.01}}, "notes_on_the_results": {"doubts": ["At the start, a host atom lies over 1 Å from its place in the hop of the host's own atom."]}}], "run_times": ["r²SCAN relaxations and elastic bands in our DFT code, for a hop into a vacancy, 8 runs (111 atoms): 34 to 80 s each on one H200.", "searches for lower electronic states, and single points in r²SCAN, PBEsol and RPBE, in our DFT code, 8 runs (111 to 112 atoms): 599 to 3,858 s each on 16 vCPUs (AMD EPYC, Intel Xeon).", "a search for paths on the learned potential PET-MAD-S 1.6, 4 runs (111 atoms): 477 to 885 s each on 4 vCPUs (AMD EPYC).", "searches for lower electronic states, and single points in r²SCAN, PBEsol and RPBE, in our DFT code, 8 runs (111 to 112 atoms): 31 to 98 s each on one H200.", "r²SCAN relaxations in our DFT code, of a guest on the host's site, 4 runs (112 atoms): 253 to 348 s each on 8 vCPUs (Intel Xeon).", "r²SCAN relaxation of an element's crystal in our DFT code, 2 runs (1 atoms): 9 to 20 s each on 8 vCPUs (AMD EPYC).", "PBEsol relaxation of an element's crystal in our DFT code, 2 runs (1 atoms): 7 to 20 s each on 8 vCPUs (AMD EPYC).", "RPBE relaxation of an element's crystal in our DFT code, 2 runs (1 atoms): 7 to 13 s each on 8 vCPUs (AMD EPYC)."]}